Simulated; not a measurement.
{"formula": "Ba2Si3O8", "space_group": "P2_1", "property": "point defect", "of": {"defect": "C on O's site", "site": ["O", "2a", 0.4986, 0.3592, 0.7136]}, "method": {"name": "r²SCAN supercell at one k-point, searched from several starting structures in PBEsol, corrected for its size, and set against HSE06's band edges", "program": "VASP 6.6.1, with our DFT code for the band edges and the permittivity, and pydefect 0.10.1 for the correction", "known_error": "Twenty-four acceptors' levels were 0.26 eV from measured ones on average, and mostly too deep; formation energies were 0.5 eV off for Schottky and Frenkel pairs, nearly all in halides, and a like calculation of neutral oxygen vacancies was 0.8 eV off."}, "notes": ["Each charge's spin was chosen in PBEsol, at a k-point that splits degenerate levels, so a higher one may be the true one. Only the nearest neighbours are listed, so longer bonds may be left out. An element's sites are numbered in the order in which the structure lists them.", "The remaining notes are on the crystal's structure and ground state.", "The gap in r²SCAN is typically 20 to 30% too narrow, by our tests."], "caution": "Some of these results are doubtful; see the notes after them.", "values": {"stable_charges": null, "transition_levels": null, "formation_energy_with_fermi_level_at_valence_band_top_eV": null, "formation_energy_with_fermi_level_in_mid_gap_eV": null}, "structure": {"cell": {"a": 12.47, "b": 4.693, "c": 13.992, "beta": 93.49}, "sites": [["Ba", "2a", 0.0819, 0, 0.1107], ["Ba", "2a", 0.083, 0.9547, 0.6112], ["Ba", "2a", 0.356, 0.4678, 0.5308], ["Ba", "2a", 0.3568, 0.4554, 0.0329], ["Si", "2a", 0.1498, 0.0221, 0.3886], ["Si", "2a", 0.1506, 0.9311, 0.8884], ["Si", "2a", 0.2236, 0.4323, 0.7752], ["Si", "2a", 0.224, 0.5289, 0.2758], ["Si", "2a", 0.4715, 0.5256, 0.812], ["Si", "2a", 0.475, 0.5268, 0.3123], ["O", "2a", 0.0293, 0.9531, 0.4153], ["O", "2a", 0.0309, 0.0097, 0.9152], ["O", "2a", 0.1409, 0.6031, 0.8424], ["O", "2a", 0.1469, 0.356, 0.3475], ["O", "2a", 0.184, 0.8576, 0.2898], ["O", "2a", 0.1898, 0.1003, 0.7923], ["O", "2a", 0.213, 0.4494, 0.1659], ["O", "2a", 0.2135, 0.499, 0.6644], ["O", "2a", 0.2352, 0.9539, 0.9787], ["O", "2a", 0.2347, 0.9815, 0.4778], ["O", "2a", 0.3428, 0.49, 0.8272], ["O", "2a", 0.3457, 0.4971, 0.3253], ["O", "2a", 0.4649, 0.9468, 0.5886], ["O", "2a", 0.4657, 0.9443, 0.0901], ["O", "2a", 0.4962, 0.8587, 0.7855], ["O", "2a", 0.4986, 0.3592, 0.7136]], "relaxed_in": "r²SCAN", "starting_structure": "a calculated one from the Materials Project"}, "ground_state": {"method": "r²SCAN", "program": "our DFT code", "energy_above_hull_meV_per_atom": 0, "magnetic_order": "none"}, "notes_on_the_results": {"notes": ["Charges from +4 to −2 were calculated, in a supercell of 104 atoms whose images lie 9.4 Å apart. There, at one mean-value k-point, away from Γ, VASP relaxed 110 defect structures with PBEsol, and then, with r²SCAN, the best at each charge that the defect held. A relaxation stops, often at its first step in the second functional, once it is predicted to gain under 4 meV more in the first or 8 meV in the second, and that gain is counted. One that runs out of steps may have up to 50 meV left. The size correction (after Kumagai and Oba) uses a static permittivity of 6.8 to 10.0 by axis. Each of three sites of O had its own search through the charges. The numbers here are for the site O16, on which the defect costs least in PBEsol at a charge of −2. Of the 16 sites that O has, only three were calculated.", "The band edges are HSE06's, by our DFT code, 6.3 eV apart. Aligned by the mean electrostatic potential, HSE06's valence-band top lies 0.80 eV below r²SCAN's, and its conduction-band bottom 0.31 eV above r²SCAN's, whose gap is 5.17 eV with the supercell's settings. Unless it is said below, a deep level stays put while those edges move, so its depth changes by that edge's shift.", "The defect's levels aren't settled, since at a charge of +2 and +1 a run didn't finish or didn't settle.", "The study goes on without counting those runs of the defect, so none of the numbers below is settled. As the Fermi level rises through the gap, the defect's charge goes from +3 to +2, then 0, then −1, then −2. (+3/+2) lies 1.10 eV above the valence-band top and 5.19 eV below the conduction-band bottom. (+2/0) lies 2.24 eV above the valence-band top and 4.04 eV below the conduction-band bottom. It takes more than one electron at once (negative U), and there the charge +1 lies 0.69 eV higher. (0/−1) lies 3.34 eV above the valence-band top and 2.94 eV below the conduction-band bottom. (−1/−2) lies 4.36 eV above the valence-band top and 1.93 eV below the conduction-band bottom.", "At a charge of −2, it has 3 Si at 1.76 to 1.82 Å, where O had 2 Si at 1.64 Å, and lies 0.4 Å off the site, and one Si atom has moved 1.0 Å towards the defect's site. At a charge of −1, with one unpaired electron and 76% of the atoms' spin on one C, it has 2 Si at 1.77 Å, where O had 2 Si at 1.64 Å, and lies 0.3 Å off the site. At a charge of 0, with two unpaired electrons and 76% of the atoms' spin on one C, it has 2 Si at 1.80 Å, where O had 2 Si at 1.64 Å. At a charge of +2, it has 1 O at 1.25 Å, where O had 2 Si at 1.64 Å (of which 2 Si are now 1.88 Å away), and lies 0.8 Å off the site, and one O atom has moved 1.6 Å off its site. At a charge of +3, with one unpaired electron and 60% of the atoms' spin on one O and one C, it has 1 O at 1.19 Å, where O had 2 Si at 1.64 Å (of which 2 Si are now 1.99 Å away), and lies 0.7 Å off the site, and one O atom has moved 1.8 Å off its site.", "Formation energy, not settled: 4.14 eV with the Fermi level in mid-gap (−1.45 eV at the valence-band top and −0.73 eV at the conduction-band bottom), under the conditions of growth that favour the defect most, with chemical potentials, counted from the elements at 0 K, of 0.00 eV for C and −4.29 eV for O, in equilibrium with elemental C, solid BaSiO₃ from the Materials Project and solid SiC from the Materials Project. Where the energy is below zero, the defect would form until it had moved the Fermi level.", "At a charge of −1 the defect can capture a hole from the valence-band top, which frees 3.34 eV. Its luminescence isn't settled, since its levels aren't, so these numbers are only for information. The atoms then move, by 3.3 amu^½ Å in mass-weighted distance, and give 1.29 eV to phonons, so the emission peaks at 2.06 eV. Of that relaxation, 0.41 eV is the correction for the cell's size, mostly for the ions' polarisation beyond it. The motion and its forces are only those within the cell. By the forces that set off that motion, the phonons' mean energy is 71 meV, and so the Huang–Rhys factor is 18. That makes the band 0.71 eV wide at half its height in the cold, and 0.76 eV at 300 K. The two states' parabolas cross 0.82 eV up, which is the classical barrier to capture without light. Any error in HSE06's gap passes into these energies.", "At a charge of +4, +2 and +1 at least one starting structure didn't settle, or rearranged the whole cell, and is left out.", "The levels on the other sites are only for information, and are from r²SCAN's energies, counted from HSE06's valence-band top. On O4 it costs 0.03 eV more in mid-gap, and has (+3/+2) at 0.26 eV; (+2/0) at 2.20 eV; (0/−1) at 3.41 eV; (−1/−2) at 4.52 eV, though that isn't settled. On O9 it costs 0.21 eV more in mid-gap, and has (+4/+3) at 1.58 eV; (+3/0) at 2.16 eV; (0/−1) at 4.15 eV; (−1/−2) at 5.48 eV, though that isn't settled. On O4 the levels aren't settled, since at a charge of +4 and +2 a run didn't finish or didn't settle. On O9 the levels aren't settled, since at a charge of +4 and +1 a run didn't finish or didn't settle. So a lower state on another site may have been missed."]}, "run_times": {"this_property": ["Our DFT code, r²SCAN single point (52 atoms, 12 k-points): 16 s on 16 vCPUs (AMD EPYC).", "Our DFT code, HSE06 single point with band energies (52 atoms, 6 k-points, bands at 6 k-points): 6.8 min on 32 vCPUs (AMD EPYC).", "Our DFT code, r²SCAN single point with band energies (52 atoms, 30 k-points, bands at 4 k-points): 24 s on 16 vCPUs (AMD EPYC).", "Our DFT code, r²SCAN DFPT Γ-point phonons, permittivity and Born charges with their ground state (52 atoms, 12 k-points, further k-points of its own for the field's response): 7.2 min on 16 vCPUs (AMD EPYC).", "pydefect, finite-size charge corrections, 89 runs: 2 to 6 s each on 4 vCPUs, summing to 4.3 min.", "Its runs, timed or not, include those on the perfect crystal, and any on an element, but not those behind its hull of competing phases."]}}